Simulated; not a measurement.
{"formula": "La", "space_group": "P6_3/mmc", "property": "relaxed structure and ground state", "method": {"name": "r²SCANh", "program": "dft", "in_general": "The crystal is relaxed with density functional theory in a plane-wave PAW code, using r²SCANh, a hybrid of r²SCAN with a tenth of exact exchange, with spin. DFT starts from a learned potential's guess (PET-MAD or PET-OMat) where that lies near the starting structure, and from the starting structure too where the guess goes far. A few collinear magnetic orders are tried wherever a moment survives, and the relaxation keeps the starting symmetry unless such an order lowers it. All this is at 0 K, for perfectly ordered crystals, without zero-point energy, spin–orbit coupling, a Hubbard U or long-range dispersion forces. Here r²SCAN relaxes each crystal first and searches its magnetic orders. r²SCANh then relaxes it again on a coarser k-mesh, and its energy is corrected to the usual mesh by the change that r²SCAN shows between the two. That leaves an error of about 2 meV per atom in an insulator, and up to 20 in a metal. Where both functionals give a crystal no moments and a gap of over 0.15 eV, and r²SCAN shows that the coarser mesh displaces its structure, that is corrected in the same way."}, "notes": ["Formation energy: 0.000 eV per atom, from double hcp La (space group P6_3/mmc).", "r²SCANh began from r²SCAN's result, and ran on a coarser k-mesh. Its energy is corrected to the usual mesh by the change that r²SCAN shows between the two, which in a metal leaves it uncertain by 5 to 20 meV per atom."], "structure": {"cell": {"a": 3.8, "c": 12.197}, "sites": [["La", "2a", 0, 0, 0], ["La", "2c", "1/3", "2/3", 0.25]], "relaxed_in": "r²SCANh", "starting_structure": "a measured one from the Crystallography Open Database", "before_relaxation": {"space_group": "P6_3/mmc", "cell": {"a": 3.77, "c": 12.159}, "sites": [["La", "2a", 0, 0, 0], ["La", "2c", "1/3", "2/3", 0.25]]}}, "values": {"volume_Å3_per_atom": 38.14, "density_g_per_cm3": 6.05, "formation_energy_eV_per_atom": 0.0, "band_gap_eV": 0.0, "magnetic_order": "none"}, "measured": ["Measured at an unlisted temperature: a = 3.770 Å and c = 12.159 Å (Wyckoff, Crystal Structures, volume 1, 1963; COD 9008525). The relaxed volume is 1.9% larger."], "notes_on_the_results": {"notes": ["Relaxed La: space group P6_3/mmc, 4 atoms in the primitive cell, 38.14 Å³ per atom, 6.05 g/cm³", "Neighbours: La1 has 12 La (6 at 3.76 and 6 at 3.80 Å) [cuboctahedron]. La2 has 12 La (6 at 3.76 and 6 at 3.80 Å) [anticuboctahedron].", "Magnetism: no moments. No lower state with moments came from a search in r²SCAN.", "r²SCAN had relaxed the crystal to 37.26 Å³ per atom.", "Band gap (r²SCANh): none, so it is a metal."]}, "run_times": {"this_calculation": ["r²SCAN single point, 5 runs (4 atoms): from 4 s (192 k-points) to 23 s (243 k-points, spin-polarised, light settings) on 4 vCPUs, summing to 55 s.", "r²SCAN relaxation (4 atoms, 400 k-points, 5 steps): 11 s on 4 vCPUs (AMD EPYC).", "r²SCAN relaxation (4 atoms, 1,800 k-points, 4 steps): 9 s on 16 vCPUs (AMD EPYC).", "r²SCANh relaxation (4 atoms, 192 k-points, 4 steps): 1.8 min on 16 vCPUs (Intel Xeon).", "Together these used 36 vCPU-minutes."]}}